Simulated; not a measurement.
{"formula": "Fr2SnP2", "space_group": "Ibam", "property": "Mössbauer parameters", "of": {"nucleus": "119Sn"}, "method": {"name": "r²SCAN+rVV10", "program": "dft", "known_error": "In our tests its isomer shifts missed 27 measured ones by 0.12 mm/s on average, and its splittings were typically a quarter off, and too large for tin(II)."}, "notes": ["The parameters are for atoms at rest. Velocities are for the γ ray of 23.87 keV. The splitting has the sign of eQVzz, for the excited level's tabulated quadrupole moment Q of −132 mb (Stone, IAEA, INDC(NDS)-0833, 2021).", "The isomer shift is against CaSnO₃ or SnO₂, from the density at the nucleus by a straight line that is fitted to the measured shifts of 27 sites. How well it ranks similar crystals hasn't been tested.", "Spin–orbit coupling is left out, which can move the gradients at and beside Sn. In our tests it moved some heavy elements' by next to nothing, and Bi's in Bi₂Se₃ by over half.", "The remaining notes are on the crystal's structure and ground state.", "Nearly all the compounds of Fr from which the hull is built are copies of like elements' compounds, so a missing competing phase is likelier than usual.", "The gap in r²SCAN+rVV10 is typically 20 to 30% too narrow, by our tests."], "values": {"sites": {"Sn": {"isomer_shift_mm_per_s": 1.6, "quadrupole_splitting_mm_per_s": 0.18, "Vzz_1e21_V_per_m2": -2.22, "asymmetry": 0.0, "Vzz_axis": "along c"}}}, "structure": {"cell": {"a": 7.689, "b": 14.634, "c": 6.767}, "sites": [["Fr", "8j", 0.1569, 0.3494, 0], ["Sn", "4a", 0, 0, 0.25], ["P", "8j", 0.1711, 0.0938, 0]], "relaxed_in": "r²SCAN+rVV10", "starting_structure": "a guess, made by putting other elements into another crystal's structure, with its cell estimated from like compounds, by learned potentials and a fit to DFT's volumes"}, "ground_state": {"method": "r²SCAN+rVV10", "program": "dft", "energy_above_hull_meV_per_atom": 10, "magnetic_order": "none"}, "notes_on_the_results": {"notes": ["By Löwdin's projections, Sn's valence shell holds 1.26 s and 2.32 p electrons, of which the p orbital along the axis of Vzz holds 0.72 electrons, and the two across it 0.80 each on average. These counts move charge from anions to cations, so they compare only between sites with like neighbours, and to about 0.03 electron. In our tests an imbalance of under 0.2 electron followed the gradient poorly. In a few test crystals an s electron was worth about +3.6 mm/s of shift, and a p electron −0.4."]}, "run_times": {"this_property": ["r²SCAN+rVV10 single point with electric field gradients (10 atoms, 120 k-points): 32 s on 4 vCPUs (Intel Xeon).", "r²SCAN+rVV10 single point (10 atoms, 120 k-points): 55 s on 4 vCPUs (Intel Xeon).", "Together these used 5.8 vCPU-minutes."]}}